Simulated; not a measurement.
{"pair": "Ar–Pb", "atomic_numbers": [18, 82], "series": ["Short-range repulsion between Ar and another atom", "Short-range repulsion between Pb and another atom"], "about": "The energy of two neutral atoms as they're pushed together, over that of the separate atoms in the same method. It sets how an ion scatters and slows in plasma etching, sputtering and implantation. Each value is that of the lowest electronic state found with the nuclei at rest. A real collision can be too fast to stay in that state, and can eject electrons, and in a solid the neighbours change the last few eV.", "method": "All-electron calculations in PySCF, spin-unrestricted, with scalar relativity (spin-free X2C), Gaussian nuclei, density fitting and no spin–orbit coupling. The basis is Dyall's uncontracted all-electron triple-zeta one, to which we added even-tempered diffuse functions, and d and f functions in its gaps. It has no counterpoise correction. Of the functionals, r²SCAN is the main one, and only ωB97M-V has a term for dispersion.", "search": "At each distance r²SCAN searched the spins and the numbers of filled σ, π, δ and φ orbitals, in the like double-zeta basis, with real orbitals and the symmetry C2v. It moved one electron at a time, tried the neighbouring distances' configurations and orbitals, and tried opposite spins on the two atoms. The other methods ranked up to twelve of its configurations within 2 eV of its lowest, in that basis. Its own lowest few and each of theirs were then run in the triple-zeta basis, where each method gives its lowest. They all start from r²SCAN's orbitals, so they can miss a state that it puts higher or lacks, as where Hartree–Fock would part the two spins further, or slide into another of the same symmetry. No solution's stability was tested, so one may be a saddle point, and too high. For each free atom, up to eight within 2 eV were run in every method. A d-block atom was also run from every high-spin filling of its s and d orbitals, and of their hybrids. Under about 100 eV, Hartree–Fock then made a like search of its own for the pair, and gives the lower of its two results. MP2 and CCSD(T) weren't run on that search's states.", "correlated_methods": "CCSD(T) is unrestricted MP2 in the triple-zeta basis, plus the difference between CCSD(T) and MP2 in the double-zeta one, without its highest empty orbitals. For the pair it's the lowest over the configurations that are lowest in r²SCAN, ωB97M-V or MP2. A run with an amplitude over 0.6 has broken down, and isn't counted, for the pair or for an atom. CCSD(T) also needs the same Hartree–Fock determinant in both bases. So under 100 eV it isn't given where a jump in the difference between their MP2 correlation energies suggests otherwise, as at about 0.2% of points. MP2 and CCSD(T) correlate the outer 28 of the 100 electrons, and are given only at distances where a gap still lies between those and the rest. In MP2 tests of four heavy pairs that freeze shallow shells, that raised the repulsion by up to 4% at 20 to 110 eV, and by up to 16% at a few eV.", "formulas": "ZBL, Kr–C and Molière aren't calculations of this pair. They're the general screened Coulomb formulas that simulators of sputtering and implantation use, with the last two on Firsov's screening length, as in SDTrimSP's manual (Mutzke et al., report IPP 2019-02).", "numerical_checks": "A sample of 89 pairs was searched again, about twice as widely. Atoms with open d shells are the hardest to search, and there is one such atom in 39 of those pairs, and two in 14. Of the sample's 1845 distances, the second search was over 0.05 eV lower at 5 (at worst by 0.08 eV, for Mg–La at 2.2 Å, or 4% of its energy of 2.11 eV), and the first at 4 (at worst by 0.12 eV, for Br–Zr at 2 Å, or 7.1% of its energy of -1.67 eV). At 24 test geometries of 12 pairs, a much finer grid, exact integrals on the same density, and dropping fewer nearly dependent functions each moved r²SCAN's repulsion by at most 0.004 eV, and at most 0.7%.", "lab_check": "This sort of pair hasn't been checked against measurements, which we have only for pairs of noble gases. Pairs of noble gases missed our check against 26 curves of 14 pairs, which were fitted to the scattering of fast beams between 1954 and 1974, and mostly come from one review (Leonas, Sov. Phys. Usp. 15, 266 (1973)). At the middles of those curves, from 0.4 to 78 eV, r²SCAN's closest approach is off by a mean 5.4% (the mark was 5%, the signed mean is +3.7% and the worst 13%), CCSD(T)'s by 5.4% and the ZBL formula's by 9.7%. In its changes between pairs, of a mean 0.61 Å, r²SCAN is off by 21% (the mark was a third), with the right sign in 219 of the 222 over 0.1 Å.", "doubts": ["All the methods lack spin–orbit coupling, which is strong in Pb. In rough tests of six pairs with W, Pt, Pb or Bi (smeared r²SCAN without spin, in the double-zeta basis), it raised the repulsion by 8 to 48% at 2 to 5 eV, and moved it by up to 5% near 35 eV, and by at most 0.6% over 200 eV. So the last few eV are probably too low, and the free atom's spin needn't be the real one's."], "free_atoms_in_r²SCAN": {"Ar": {"spin": 0, "highest_filled_level_eV": -10.71}, "Pb": {"spin": 2, "highest_filled_level_eV": -4.2}}, "energies_eV": [{"distance_Å": 0.3, "r²SCAN": 8550.8, "LDA": 8530.5, "PBE0": 8546.4, "ωB97M-V": 8550.6, "Hartree–Fock": 8562.4, "ZBL": 9114.3, "Kr–C": 8408.4, "Molière": 8957.2}, {"distance_Å": 0.35, "r²SCAN": 5775.1, "LDA": 5756.8, "PBE0": 5771.5, "ωB97M-V": 5775.3, "Hartree–Fock": 5787.6, "ZBL": 6111.5, "Kr–C": 5613.0, "Molière": 6259.0}, {"distance_Å": 0.4, "r²SCAN": 4012.0, "LDA": 3996.3, "PBE0": 4009.2, "ωB97M-V": 4012.4, "Hartree–Fock": 4023.7, "MP2": 4015.5, "CCSD(T)": 4016.6, "ZBL": 4241.2, "Kr–C": 3869.5, "Molière": 4509.4}, {"distance_Å": 0.45, "r²SCAN": 2857.0, "LDA": 2843.6, "PBE0": 2855.1, "ωB97M-V": 2857.8, "Hartree–Fock": 2867.2, "MP2": 2858.6, "CCSD(T)": 2860.3, "ZBL": 3025.2, "Kr–C": 2737.8, "Molière": 3320.3}, {"distance_Å": 0.5, "r²SCAN": 2089.3, "LDA": 2078.5, "PBE0": 2087.7, "ωB97M-V": 2090.3, "Hartree–Fock": 2097.2, "MP2": 2091.2, "CCSD(T)": 2092.4, "ZBL": 2206.7, "Kr–C": 1979.4, "Molière": 2484.1}, {"distance_Å": 0.6, "r²SCAN": 1197.3, "LDA": 1188.6, "PBE0": 1196.2, "ωB97M-V": 1198.2, "Hartree–Fock": 1204.3, "MP2": 1199.3, "CCSD(T)": 1200.3, "ZBL": 1237.1, "Kr–C": 1089.5, "Molière": 1438.3}, {"distance_Å": 0.7, "r²SCAN": 712.7, "LDA": 705.5, "PBE0": 711.6, "ωB97M-V": 713.1, "Hartree–Fock": 718.2, "MP2": 713.9, "CCSD(T)": 714.6, "ZBL": 731.0, "Kr–C": 632.3, "Molière": 859.2}, {"distance_Å": 0.8, "r²SCAN": 435.4, "LDA": 429.8, "PBE0": 434.6, "ωB97M-V": 435.7, "Hartree–Fock": 439.7, "MP2": 436.0, "CCSD(T)": 436.6, "ZBL": 449.0, "Kr–C": 381.4, "Molière": 524.6}, {"distance_Å": 0.9, "r²SCAN": 276.7, "LDA": 272.3, "PBE0": 276.1, "ωB97M-V": 277.1, "Hartree–Fock": 280.5, "MP2": 277.0, "CCSD(T)": 277.6, "ZBL": 284.4, "Kr–C": 236.8, "Molière": 325.4}, {"distance_Å": 1.0, "r²SCAN": 182.4, "LDA": 178.8, "PBE0": 182.0, "ωB97M-V": 182.8, "Hartree–Fock": 186.0, "MP2": 182.6, "CCSD(T)": 183.2, "ZBL": 184.7, "Kr–C": 150.1, "Molière": 204.4}, {"distance_Å": 1.1, "r²SCAN": 123.4, "LDA": 120.4, "PBE0": 123.1, "ωB97M-V": 123.8, "Hartree–Fock": 126.8, "MP2": 123.6, "CCSD(T)": 124.2, "ZBL": 122.7, "Kr–C": 96.69, "Molière": 129.7}, {"distance_Å": 1.2, "r²SCAN": 84.71, "LDA": 82.16, "PBE0": 84.54, "ωB97M-V": 85.18, "Hartree–Fock": 87.86, "MP2": 84.87, "CCSD(T)": 85.44, "ZBL": 83.04, "Kr–C": 63.05, "Molière": 83.02}, {"distance_Å": 1.3, "r²SCAN": 58.57, "LDA": 56.4, "PBE0": 58.46, "ωB97M-V": 59.02, "Hartree–Fock": 61.39, "MP2": 58.72, "CCSD(T)": 59.23, "ZBL": 57.21, "Kr–C": 41.51, "Molière": 53.5}, {"distance_Å": 1.4, "r²SCAN": 40.61, "LDA": 38.78, "PBE0": 40.55, "ωB97M-V": 41.02, "Hartree–Fock": 43.05, "MP2": 40.76, "CCSD(T)": 41.19, "ZBL": 40.06, "Kr–C": 27.54, "Molière": 34.68}, {"distance_Å": 1.5, "r²SCAN": 28.19, "LDA": 26.65, "PBE0": 28.16, "ωB97M-V": 28.54, "Hartree–Fock": 30.24, "MP2": 28.32, "CCSD(T)": 28.68, "ZBL": 28.47, "Kr–C": 18.38, "Molière": 22.59}, {"distance_Å": 1.6, "r²SCAN": 19.56, "LDA": 18.26, "PBE0": 19.57, "ωB97M-V": 19.86, "Hartree–Fock": 21.29, "MP2": 19.69, "CCSD(T)": 19.97, "ZBL": 20.51, "Kr–C": 12.33, "Molière": 14.79}, {"distance_Å": 1.8, "r²SCAN": 9.392, "LDA": 8.448, "PBE0": 9.432, "ωB97M-V": 9.609, "Hartree–Fock": 10.63, "MP2": 9.5, "CCSD(T)": 9.687, "ZBL": 11.02, "Kr–C": 5.624, "Molière": 6.405}, {"distance_Å": 2.0, "r²SCAN": 4.437, "LDA": 3.739, "PBE0": 4.501, "ωB97M-V": 4.609, "Hartree–Fock": 5.375, "MP2": 4.53, "CCSD(T)": 4.664, "ZBL": 6.162, "Kr–C": 2.598, "Molière": 2.809}, {"distance_Å": 2.2, "r²SCAN": 2.018, "LDA": 1.497, "PBE0": 2.093, "ωB97M-V": 2.155, "Hartree–Fock": 2.745, "MP2": 2.094, "CCSD(T)": 2.195, "ZBL": 3.553, "Kr–C": 1.213, "Molière": 1.245}, {"distance_Å": 2.4, "r²SCAN": 0.85, "LDA": 0.461, "PBE0": 0.926, "ωB97M-V": 0.953, "Hartree–Fock": 1.408, "MP2": 0.905, "CCSD(T)": 0.984, "ZBL": 2.098, "Kr–C": 0.571, "Molière": 0.556}, {"distance_Å": 2.6, "r²SCAN": 0.303, "LDA": 0.015, "PBE0": 0.374, "ωB97M-V": 0.376, "Hartree–Fock": 0.722, "MP2": 0.339, "CCSD(T)": 0.399, "ZBL": 1.261, "Kr–C": 0.271, "Molière": 0.25}, {"distance_Å": 2.8, "r²SCAN": 0.06, "LDA": -0.148, "PBE0": 0.124, "ωB97M-V": 0.11, "Hartree–Fock": 0.368, "MP2": 0.081, "CCSD(T)": 0.126, "ZBL": 0.769, "Kr–C": 0.129, "Molière": 0.113}, {"distance_Å": 3.0, "r²SCAN": -0.035, "LDA": -0.184, "PBE0": 0.019, "ωB97M-V": -0.002, "Hartree–Fock": 0.185, "MP2": -0.026, "CCSD(T)": 0.007, "ZBL": 0.473, "Kr–C": 0.062, "Molière": 0.051}], "closest_approach": {"about": "The turning point of a head-on collision with that energy in the centre-of-mass frame, by interpolating each method's energies.", "values": [{"energy_eV": 1, "distance_Å": {"r²SCAN": 2.364, "LDA": 2.276, "PBE0": 2.382, "ωB97M-V": 2.389, "Hartree–Fock": 2.502, "MP2": 2.377, "CCSD(T)": 2.396, "ZBL": 2.693, "Kr–C": 2.251, "Molière": 2.254}, "formulas'_errors_in_%_of_r²SCAN's_distance": {"ZBL": 13.9, "Kr–C": -4.8, "Molière": -4.7}, "of_the_methods_but_Hartree–Fock": {"spread_in_%_of_r²SCAN's_distance": 5.1, "against_ZBL": "all stop the atoms closer together"}}, {"energy_eV": 3, "distance_Å": {"r²SCAN": 2.101, "LDA": 2.051, "PBE0": 2.107, "ωB97M-V": 2.114, "Hartree–Fock": 2.173, "MP2": 2.108, "CCSD(T)": 2.118, "ZBL": 2.263, "Kr–C": 1.963, "Molière": 1.984}, "formulas'_errors_in_%_of_r²SCAN's_distance": {"ZBL": 7.7, "Kr–C": -6.6, "Molière": -5.6}, "of_the_methods_but_Hartree–Fock": {"spread_in_%_of_r²SCAN's_distance": 3.2, "against_ZBL": "all stop the atoms closer together"}}, {"energy_eV": 10, "distance_Å": {"r²SCAN": 1.783, "LDA": 1.757, "PBE0": 1.784, "ωB97M-V": 1.789, "Hartree–Fock": 1.818, "MP2": 1.786, "CCSD(T)": 1.791, "ZBL": 1.833, "Kr–C": 1.653, "Molière": 1.693}, "formulas'_errors_in_%_of_r²SCAN's_distance": {"ZBL": 2.8, "Kr–C": -7.3, "Molière": -5.0}, "of_the_methods_but_Hartree–Fock": {"spread_in_%_of_r²SCAN's_distance": 1.9, "against_ZBL": "all stop the atoms closer together"}}, {"energy_eV": 30, "distance_Å": {"r²SCAN": 1.483, "LDA": 1.468, "PBE0": 1.483, "ωB97M-V": 1.486, "Hartree–Fock": 1.502, "MP2": 1.484, "CCSD(T)": 1.488, "ZBL": 1.484, "Kr–C": 1.379, "Molière": 1.434}, "formulas'_errors_in_%_of_r²SCAN's_distance": {"ZBL": 0.1, "Kr–C": -7.0, "Molière": -3.3}, "of_the_methods_but_Hartree–Fock": {"spread_in_%_of_r²SCAN's_distance": 1.3, "against_ZBL": "they disagree on the sign"}}, {"energy_eV": 100, "distance_Å": {"r²SCAN": 1.156, "LDA": 1.148, "PBE0": 1.155, "ωB97M-V": 1.157, "Hartree–Fock": 1.164, "MP2": 1.156, "CCSD(T)": 1.158, "ZBL": 1.152, "Kr–C": 1.092, "Molière": 1.158}, "formulas'_errors_in_%_of_r²SCAN's_distance": {"ZBL": -0.3, "Kr–C": -5.5, "Molière": 0.2}, "of_the_methods_but_Hartree–Fock": {"spread_in_%_of_r²SCAN's_distance": 0.8, "against_ZBL": "they disagree on the sign"}}, {"energy_eV": 300, "distance_Å": {"r²SCAN": 0.882, "LDA": 0.878, "PBE0": 0.881, "ωB97M-V": 0.882, "Hartree–Fock": 0.884, "MP2": 0.882, "CCSD(T)": 0.882, "ZBL": 0.888, "Kr–C": 0.85, "Molière": 0.917}, "formulas'_errors_in_%_of_r²SCAN's_distance": {"ZBL": 0.7, "Kr–C": -3.6, "Molière": 4.1}, "of_the_methods_but_Hartree–Fock": {"spread_in_%_of_r²SCAN's_distance": 0.5, "against_ZBL": "all stop the atoms closer together"}}, {"energy_eV": 1000, "distance_Å": {"r²SCAN": 0.634, "LDA": 0.632, "PBE0": 0.634, "ωB97M-V": 0.634, "Hartree–Fock": 0.635, "MP2": 0.634, "CCSD(T)": 0.635, "ZBL": 0.639, "Kr–C": 0.615, "Molière": 0.67}, "formulas'_errors_in_%_of_r²SCAN's_distance": {"ZBL": 0.8, "Kr–C": -3.0, "Molière": 5.7}, "of_the_methods_but_Hartree–Fock": {"spread_in_%_of_r²SCAN's_distance": 0.3, "against_ZBL": "all stop the atoms closer together"}}, {"energy_eV": 3000, "distance_Å": {"r²SCAN": 0.4425, "LDA": 0.4419, "PBE0": 0.4424, "ωB97M-V": 0.4426, "Hartree–Fock": 0.4431, "MP2": 0.4426, "CCSD(T)": 0.4427, "ZBL": 0.4513, "Kr–C": 0.4365, "Molière": 0.4672}, "formulas'_errors_in_%_of_r²SCAN's_distance": {"ZBL": 2.0, "Kr–C": -1.4, "Molière": 5.6}, "of_the_methods_but_Hartree–Fock": {"spread_in_%_of_r²SCAN's_distance": 0.2, "against_ZBL": "all stop the atoms closer together"}}]}, "momentum_transfer_cross_section": {"about": "The classical scattering integral of 1 − cos θ over the impact area, at that energy in the centre-of-mass frame, by our own quadrature. A calculated curve counts only where it's positive, so the pair's attraction is left out. The nuclear stopping is the energy that the moving atom loses to one at rest, integrated over the impact area, and so is that area times half its loss in a head-on collision. It's for the elements' mean masses, and leaves out electronic stopping.", "values": [{"energy_eV": 100, "area_Å²": {"r²SCAN": 4.93, "LDA": 4.86, "PBE0": 4.92, "ωB97M-V": 4.94, "Hartree–Fock": 5.01, "MP2": 4.93, "CCSD(T)": 4.95, "ZBL": 4.85, "Kr–C": 4.33, "Molière": 4.79}, "formulas'_errors_in_%_of_r²SCAN's_area": {"ZBL": -1.5, "Kr–C": -12.2, "Molière": -2.7}, "nuclear_stopping": {"Ar on Pb": {"energy_in_the_laboratory_eV": 119, "eV_Å²": {"r²SCAN": 159.0, "ZBL": 157.0}}, "Pb on Ar": {"energy_in_the_laboratory_eV": 619, "eV_Å²": {"r²SCAN": 826.0, "ZBL": 814.0}}}}, {"energy_eV": 300, "area_Å²": {"r²SCAN": 2.95, "LDA": 2.92, "PBE0": 2.95, "ωB97M-V": 2.95, "Hartree–Fock": 2.98, "MP2": 2.95, "CCSD(T)": 2.96, "ZBL": 2.95, "Kr–C": 2.7, "Molière": 3.1}, "formulas'_errors_in_%_of_r²SCAN's_area": {"ZBL": 0.2, "Kr–C": -8.5, "Molière": 5.2}, "nuclear_stopping": {"Ar on Pb": {"energy_in_the_laboratory_eV": 358, "eV_Å²": {"r²SCAN": 286.0, "ZBL": 287.0}}, "Pb on Ar": {"energy_in_the_laboratory_eV": 1856, "eV_Å²": {"r²SCAN": 1480.0, "ZBL": 1490.0}}}}, {"energy_eV": 1000, "area_Å²": {"r²SCAN": 1.57, "LDA": 1.56, "PBE0": 1.57, "ωB97M-V": 1.57, "Hartree–Fock": 1.57, "MP2": 1.57, "CCSD(T)": 1.57, "ZBL": 1.59, "Kr–C": 1.47, "Molière": 1.74}, "formulas'_errors_in_%_of_r²SCAN's_area": {"ZBL": 1.5, "Kr–C": -6.3, "Molière": 11.0}, "nuclear_stopping": {"Ar on Pb": {"energy_in_the_laboratory_eV": 1193, "eV_Å²": {"r²SCAN": 507.0, "ZBL": 514.0}}, "Pb on Ar": {"energy_in_the_laboratory_eV": 6187, "eV_Å²": {"r²SCAN": 2630.0, "ZBL": 2670.0}}}}, {"energy_eV": 3000, "area_Å²": {"r²SCAN": 0.802, "LDA": 0.799, "PBE0": 0.802, "ωB97M-V": 0.802, "Hartree–Fock": 0.804, "MP2": 0.803, "CCSD(T)": 0.803, "ZBL": 0.827, "Kr–C": 0.771, "Molière": 0.904}, "formulas'_errors_in_%_of_r²SCAN's_area": {"ZBL": 3.1, "Kr–C": -3.9, "Molière": 12.7}, "nuclear_stopping": {"Ar on Pb": {"energy_in_the_laboratory_eV": 3578, "eV_Å²": {"r²SCAN": 778.0, "ZBL": 802.0}}, "Pb on Ar": {"energy_in_the_laboratory_eV": 18560, "eV_Å²": {"r²SCAN": 4030.0, "ZBL": 4160.0}}}}]}, "electronic_states": {"about": "In r²SCAN. The screening is the energy as a share of the bare nuclei's repulsion. The spin is the excess of electrons with one spin over those with the other, or 2S. Where S² is well over S(S + 1), the determinant mixes several spin states, and its spin needn't be the true ground state's. Other methods' spins are given where their lowest configuration's differs. A dipole is positive if the second atom's end is. The next configuration's energy is over the lowest's, and is given only where one that was run lies within 1 eV. It has to differ in its numbers of σ, π, δ or φ electrons, or of doubly filled orbitals.", "values": [{"distance_Å": 0.3, "screening": 0.121, "electrons": "36 σ, 40 π, 20 δ, 4 φ", "spin": 0, "S²": 0.0, "highest_filled_level_eV": -4.38, "dipole_D": 3.42, "starts_tried": 6}, {"distance_Å": 0.35, "screening": 0.0951, "electrons": "36 σ, 40 π, 20 δ, 4 φ", "spin": 0, "S²": 0.0, "highest_filled_level_eV": -3.88, "dipole_D": 3.8, "starts_tried": 10}, {"distance_Å": 0.4, "screening": 0.0755, "electrons": "36 σ, 40 π, 20 δ, 4 φ", "spin": 0, "S²": 0.0, "highest_filled_level_eV": -3.65, "dipole_D": 3.33, "starts_tried": 14}, {"distance_Å": 0.45, "screening": 0.0605, "electrons": "36 σ, 40 π, 20 δ, 4 φ", "spin": 0, "S²": 0.0, "highest_filled_level_eV": -1.85, "dipole_D": 0.51, "spin_in_other_methods": {"Hartree–Fock": 4}, "next_configuration_eV": 0.5, "starts_tried": 23}, {"distance_Å": 0.5, "screening": 0.0492, "electrons": "36 σ, 42 π, 18 δ, 4 φ", "spin": 4, "S²": 6.01, "highest_filled_level_eV": -2.95, "dipole_D": -2.22, "spin_in_other_methods": {"LDA": 2}, "next_configuration_eV": 0.37, "starts_tried": 21}, {"distance_Å": 0.6, "screening": 0.0338, "electrons": "37 σ, 42 π, 17 δ, 4 φ", "spin": 4, "S²": 6.0, "highest_filled_level_eV": -3.54, "dipole_D": -3.67, "spin_in_other_methods": {"LDA": 2, "ωB97M-V": 2}, "next_configuration_eV": 0.22, "starts_tried": 24}, {"distance_Å": 0.7, "screening": 0.0235, "electrons": "38 σ, 42 π, 16 δ, 4 φ", "spin": 2, "S²": 2.01, "highest_filled_level_eV": -3.56, "dipole_D": -2.09, "next_configuration_eV": 0.83, "starts_tried": 15}, {"distance_Å": 0.8, "screening": 0.0164, "electrons": "38 σ, 42 π, 16 δ, 4 φ", "spin": 2, "S²": 2.01, "highest_filled_level_eV": -3.5, "dipole_D": -1.34, "starts_tried": 14}, {"distance_Å": 0.9, "screening": 0.0117, "electrons": "38 σ, 42 π, 16 δ, 4 φ", "spin": 2, "S²": 2.01, "highest_filled_level_eV": -3.57, "dipole_D": -1.42, "starts_tried": 14}, {"distance_Å": 1.0, "screening": 0.00858, "electrons": "38 σ, 42 π, 16 δ, 4 φ", "spin": 2, "S²": 2.01, "highest_filled_level_eV": -3.68, "dipole_D": -2.01, "starts_tried": 14}, {"distance_Å": 1.1, "screening": 0.00639, "electrons": "38 σ, 42 π, 16 δ, 4 φ", "spin": 2, "S²": 2.01, "highest_filled_level_eV": -3.76, "dipole_D": -2.82, "starts_tried": 10}, {"distance_Å": 1.2, "screening": 0.00478, "electrons": "38 σ, 42 π, 16 δ, 4 φ", "spin": 2, "S²": 2.01, "highest_filled_level_eV": -3.77, "dipole_D": -3.59, "starts_tried": 10}, {"distance_Å": 1.3, "screening": 0.00358, "electrons": "38 σ, 42 π, 16 δ, 4 φ", "spin": 2, "S²": 2.01, "highest_filled_level_eV": -3.74, "dipole_D": -4.18, "starts_tried": 10}, {"distance_Å": 1.4, "screening": 0.00267, "electrons": "38 σ, 42 π, 16 δ, 4 φ", "spin": 2, "S²": 2.01, "highest_filled_level_eV": -3.69, "dipole_D": -4.52, "starts_tried": 10}, {"distance_Å": 1.5, "screening": 0.00199, "electrons": "38 σ, 42 π, 16 δ, 4 φ", "spin": 2, "S²": 2.01, "highest_filled_level_eV": -3.64, "dipole_D": -4.63, "starts_tried": 10}, {"distance_Å": 1.6, "screening": 0.00147, "electrons": "38 σ, 42 π, 16 δ, 4 φ", "spin": 2, "S²": 2.01, "highest_filled_level_eV": -3.61, "dipole_D": -4.56, "starts_tried": 10}, {"distance_Å": 1.8, "screening": 0.000795, "electrons": "38 σ, 42 π, 16 δ, 4 φ", "spin": 2, "S²": 2.01, "highest_filled_level_eV": -3.61, "dipole_D": -4.08, "starts_tried": 10}, {"distance_Å": 2.0, "screening": 0.000417, "electrons": "38 σ, 42 π, 16 δ, 4 φ", "spin": 2, "S²": 2.01, "highest_filled_level_eV": -3.67, "dipole_D": -3.4, "starts_tried": 10}, {"distance_Å": 2.2, "screening": 0.000209, "electrons": "38 σ, 42 π, 16 δ, 4 φ", "spin": 2, "S²": 2.01, "highest_filled_level_eV": -3.76, "dipole_D": -2.72, "starts_tried": 10}, {"distance_Å": 2.4, "screening": 9.6e-05, "electrons": "38 σ, 42 π, 16 δ, 4 φ", "spin": 2, "S²": 2.01, "highest_filled_level_eV": -3.85, "dipole_D": -2.12, "starts_tried": 10}, {"distance_Å": 2.6, "screening": 3.7e-05, "electrons": "38 σ, 42 π, 16 δ, 4 φ", "spin": 2, "S²": 2.01, "highest_filled_level_eV": -3.93, "dipole_D": -1.6, "starts_tried": 10}, {"distance_Å": 2.8, "screening": 7.94e-06, "electrons": "38 σ, 42 π, 16 δ, 4 φ", "spin": 2, "S²": 2.01, "highest_filled_level_eV": -4.0, "dipole_D": -1.19, "next_configuration_eV": 0.8, "starts_tried": 10}, {"distance_Å": 3.0, "screening": -4.97e-06, "electrons": "38 σ, 42 π, 16 δ, 4 φ", "spin": 2, "S²": 2.0, "highest_filled_level_eV": -4.06, "dipole_D": -0.88, "next_configuration_eV": 0.53, "starts_tried": 10}]}, "convergence_with_the_basis": [{"distance_Å": 0.45, "r²SCAN_eV": {"double_zeta": 2888.5, "triple_zeta": 2857.0, "quadruple_zeta": 2853.5}, "triple_over_quadruple_in_%": 0.1}, {"distance_Å": 0.9, "r²SCAN_eV": {"double_zeta": 283.0, "triple_zeta": 276.7, "quadruple_zeta": 275.9}, "triple_over_quadruple_in_%": 0.3}, {"distance_Å": 1.5, "r²SCAN_eV": {"double_zeta": 28.93, "triple_zeta": 28.19, "quadruple_zeta": 28.08}, "triple_over_quadruple_in_%": 0.4}, {"distance_Å": 2.2, "r²SCAN_eV": {"double_zeta": 2.102, "triple_zeta": 2.018, "quadruple_zeta": 2.002}, "triple_over_quadruple_in_%": 0.8}], "against_VASP": {"about": "How close VASP's PAW files can come. These are other runs than those above: r²SCAN without spin and with Fermi smearing of 0.3 eV, for the pair and its atoms, so that both codes treat spin and occupations alike. The values are free energies. VASP had its PBE-made files, a cubic box of 11 Å and the stated cutoff. Its error is against PySCF with all electrons, and includes those of its frozen cores, its overlapping spheres, its cutoff and its box, and that of PySCF's basis. The box's reached 3.5% in tests with Cs, at 3 eV. VASP's error is given as a percentage only where the all-electron repulsion is over 3 eV. A null is a run that didn't converge or finish, as VASP's may not where its spheres overlap far.", "values": [{"distance_Å": 1.0, "all_electrons_eV": 182.6, "VASP_eV": {"Ar and Pb at 400 eV": 164.1, "Ar and Pb_d at 400 eV": 190.0, "Ar_GW and Pb_sv_GW at 900 eV": 187.6}, "error_in_%": {"Ar and Pb at 400 eV": -10.2, "Ar and Pb_d at 400 eV": 4.0, "Ar_GW and Pb_sv_GW at 900 eV": 2.7}}, {"distance_Å": 1.1, "all_electrons_eV": 123.6, "VASP_eV": {"Ar and Pb at 400 eV": 127.4, "Ar and Pb_d at 400 eV": 133.6, "Ar_GW and Pb_sv_GW at 900 eV": 127.9}, "error_in_%": {"Ar and Pb at 400 eV": 3.0, "Ar and Pb_d at 400 eV": 8.1, "Ar_GW and Pb_sv_GW at 900 eV": 3.4}}, {"distance_Å": 1.2, "all_electrons_eV": 84.95, "VASP_eV": {"Ar and Pb at 400 eV": 96.13, "Ar and Pb_d at 400 eV": 91.13, "Ar_GW and Pb_sv_GW at 900 eV": 88.42}, "error_in_%": {"Ar and Pb at 400 eV": 13.2, "Ar and Pb_d at 400 eV": 7.3, "Ar_GW and Pb_sv_GW at 900 eV": 4.1}}, {"distance_Å": 1.3, "all_electrons_eV": 58.81, "VASP_eV": {"Ar and Pb at 400 eV": 69.49, "Ar and Pb_d at 400 eV": 60.9, "Ar_GW and Pb_sv_GW at 900 eV": 61.23}, "error_in_%": {"Ar and Pb at 400 eV": 18.2, "Ar and Pb_d at 400 eV": 3.6, "Ar_GW and Pb_sv_GW at 900 eV": 4.1}}, {"distance_Å": 1.4, "all_electrons_eV": 40.84, "VASP_eV": {"Ar and Pb at 400 eV": 48.82, "Ar and Pb_d at 400 eV": 40.88, "Ar_GW and Pb_sv_GW at 900 eV": 42.26}, "error_in_%": {"Ar and Pb at 400 eV": 19.5, "Ar and Pb_d at 400 eV": 0.1, "Ar_GW and Pb_sv_GW at 900 eV": 3.5}}, {"distance_Å": 1.5, "all_electrons_eV": 28.4, "VASP_eV": {"Ar and Pb at 400 eV": 33.76, "Ar and Pb_d at 400 eV": 27.93, "Ar_GW and Pb_sv_GW at 900 eV": 29.11}, "error_in_%": {"Ar and Pb at 400 eV": 18.9, "Ar and Pb_d at 400 eV": -1.7, "Ar_GW and Pb_sv_GW at 900 eV": 2.5}}, {"distance_Å": 1.6, "all_electrons_eV": 19.77, "VASP_eV": {"Ar and Pb at 400 eV": 23.17, "Ar and Pb_d at 400 eV": 19.4, "Ar_GW and Pb_sv_GW at 900 eV": 20.07}, "error_in_%": {"Ar and Pb at 400 eV": 17.2, "Ar and Pb_d at 400 eV": -1.9, "Ar_GW and Pb_sv_GW at 900 eV": 1.5}}, {"distance_Å": 1.8, "all_electrons_eV": 9.599, "VASP_eV": {"Ar and Pb at 400 eV": 10.9, "Ar and Pb_d at 400 eV": 9.549, "Ar_GW and Pb_sv_GW at 900 eV": 9.642}, "error_in_%": {"Ar and Pb at 400 eV": 13.5, "Ar and Pb_d at 400 eV": -0.5, "Ar_GW and Pb_sv_GW at 900 eV": 0.4}}, {"distance_Å": 2.0, "all_electrons_eV": 4.656, "VASP_eV": {"Ar and Pb at 400 eV": 5.117, "Ar and Pb_d at 400 eV": 4.677, "Ar_GW and Pb_sv_GW at 900 eV": 4.662}, "error_in_%": {"Ar and Pb at 400 eV": 9.9, "Ar and Pb_d at 400 eV": 0.4, "Ar_GW and Pb_sv_GW at 900 eV": 0.1}}, {"distance_Å": 2.2, "all_electrons_eV": 2.252, "VASP_eV": {"Ar and Pb at 400 eV": 2.364, "Ar and Pb_d at 400 eV": 2.273, "Ar_GW and Pb_sv_GW at 900 eV": 2.25}}]}, "run_times": ["a free atom's levels in PySCF, in r²SCAN and then Hartree–Fock, to choose its frozen core, 2 runs (1 atoms): 3 to 9 s each on 16 vCPUs (AMD EPYC).", "all-electron runs of a free atom in PySCF: a search of its configurations in r²SCAN, and then LDA, PBE0, ωB97M-V, Hartree–Fock, MP2 and CCSD(T), 2 runs (1 atoms): 6 to 93 s each on 16 vCPUs (AMD EPYC, Intel Xeon).", "all-electron runs of the pair at each distance in PySCF: a search of its configurations in r²SCAN, and then LDA, PBE0, ωB97M-V, Hartree–Fock, MP2 and CCSD(T) (2 atoms): 4,224 s on 32 vCPUs (AMD EPYC).", "a search of the pair's configurations, in all-electron Hartree–Fock in PySCF (2 atoms): 1,458 s on 16 vCPUs (AMD EPYC).", "all-electron r²SCAN single points without spin in PySCF, of the pair and its atoms (2 atoms): 176 s on 16 vCPUs (AMD EPYC)."]}